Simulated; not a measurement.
{"formula": "WO(P2O7)", "space_group": "Pnma", "property": "refractive index and optical absorption", "method": {"name": "r²SCAN by independent particles, moved to HSE06's gap, without excitons, local fields, phonons or spin–orbit coupling", "program": "dft", "known_error": "In our tests on 54 crystals with direct gaps over 1.2 eV, it missed the refractive index measured below the gap by 3% on average, while Abbe numbers were about a quarter too high, and absorption near the edge was often only half the measured."}, "notes": ["If p, d or f levels of W form a band edge, spin–orbit coupling mixes them, which can brighten a weak or forbidden transition, though not one that parity forbids, and can shrink the spread between polarisations.", "The onsets share the error of HSE06's gap. In our tests on 25 oxides of early transition metals to which it gave 2 to 4 eV, HSE06 missed the measured gap, mostly an edge of absorption, by 0.4 eV on average, and was usually too wide.", "The remaining notes are on the crystal's structure and ground state.", "The gap in r²SCAN is typically 20 to 30% too narrow, by our tests."], "caution": "The crystal's structure or ground state is in some doubt; see the notes after the results.", "structure": {"cell": {"a": 10.396, "b": 5.197, "c": 11.496}, "sites": [["W", "4c", 0.1812, 0.25, 0.1384], ["P", "4c", 0.0341, 0.25, 0.8526], ["P", "4c", 0.1244, 0.25, 0.6147], ["O", "4c", 0.1012, 0.25, 0.9669], ["O", "4c", 0.1403, 0.25, 0.755], ["O", "4c", 0.2384, 0.25, 0.2755], ["O", "4c", 0.4918, 0.25, 0.9239], ["O", "8d", 0.0482, 0.5103, 0.1677], ["O", "8d", 0.2102, 0.0154, 0.5797]], "relaxed_in": "r²SCAN", "starting_structure": "a calculated one from the Alexandria database"}, "values": {"refractive_index_at_long_wavelengths": 1.78, "electronic_permittivity": 3.16, "refractive_index_at_589_nm": 1.82, "refractive_index_at_589_nm_by_polarisation": {"along a": 1.82, "along b": 1.86, "along c": 1.79}, "birefringence_at_long_wavelengths": 0.04, "birefringence_at_589_nm": 0.067, "abbe_number": 22, "onset_of_direct_absorption_at_1_per_μm_eV": 3.55, "onset_above_band_gap_eV": 0.01, "onset_of_direct_absorption_at_10_per_μm_eV": 4.55, "direct_absorption_at_589_nm_per_μm": 0, "efficiency_of_an_ideal_solar_cell_0.5_μm_thick_by_direct_absorption_percent": 1.0}, "ground_state": {"method": "r²SCAN", "program": "dft", "energy_above_hull_meV_per_atom": 23, "magnetic_order": "none"}, "notes_on_the_results": {"notes": ["Every transition is moved up by 1.07 eV, which makes the least direct gap 3.55 eV, as in HSE06. That is also its band gap, to within 0.02 eV.", "The transition across r²SCAN's least direct gap, at Γ, is weak: its Kane energy 2|p|²/m is 0.26 eV, as a mean over polarisations (0.00 along a, 0.79 along b and 0.00 along c). That is summed over the 2 transitions within about 0.03 eV of the lowest. The first transition at that point whose mean Kane energy is 1 eV or more lies 1.37 eV higher.", "Some polarisation reaches 1 per μm at 3.55 eV, and at 4.44 eV all of them do, a spread of 0.89 eV. By axis, it is first reached at 3.75 eV along a, 3.55 eV along b and 4.44 eV along c.", "Up to 11 eV, the mean ε₂, smoothed by 0.1 eV, has peaks of 4.6 at 6.5 eV and 2.8 at 7.4 eV.", "The mean indices, the absorption, its onsets and the efficiency are from n and k averaged over the three principal polarisations, whose permittivities are the eigenvalues of the complex tensor. The electronic permittivity is the mean of those eigenvalues in the static limit, and so needn't be the mean index squared.", "The remaining notes are on the crystal's structure and ground state.", "The crystal's relaxation began in space group P2_12_12_1 with 44 atoms in the primitive cell, and ended within 0.03 Å of the higher symmetry of space group Pnma.", "Started from a learned potential's guess instead, DFT relaxes the crystal into another form, with space group Pnma and 12.57 Å³ per atom, which is 8 meV per atom lower.", "The crystal lies 23 meV per atom above another structure of this formula, one from the Materials Project in space group C2/m."]}, "run_times": {"this_property": ["HSE06 single point with band energies (44 atoms, 20 k-points, bands at 6 k-points): 53 s on 32 vCPUs (Intel Xeon).", "r²SCAN single point with independent-particle optics (44 atoms, 36 k-points, 18-point k-mesh for the optics, 296 bands, k·p interpolation between the k-points): 83 s on 16 vCPUs (Intel Xeon).", "r²SCAN single point with independent-particle optics (44 atoms, 36 k-points, 1 k-point for the optics, 83 empty bands): 48 s on 16 vCPUs (Intel Xeon).", "Together these used 63 vCPU-minutes."]}}